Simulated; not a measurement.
{"formula": "ScZr4N5", "space_group": "I4/m", "property": "vacancy", "of": {"defect": "Zr vacancy", "charge": 0}, "method": {"name": "r²SCAN supercell, relaxed in a fixed cell", "program": "dft", "known_error": "In 25 pure metals the vacancy's energy was 0.3 eV from the measured one on average and up to 1.1 eV off; no alloy or metallic compound was checked, and of magnetic compounds only two oxides, whose O vacancies were 0.3 and 0.9 eV too high."}, "notes": ["It is in a supercell of 80 atoms that repeats every 10.2 Å.", "In the compound the chemical potential of Zr is at most its element's, and wherever it is lower, the vacancy costs less by as much."], "structure": {"cell": {"a": 7.218, "c": 4.571}, "sites": [["Sc", "2a", 0, 0, 0], ["Zr", "8h", 0.2009, 0.3976, 0], ["N", "2b", 0, 0, 0.5], ["N", "8h", 0.0977, 0.7024, 0]], "relaxed_in": "r²SCAN", "starting_structure": "a calculated one from the Alexandria database"}, "values": {"formation_energy_with_its_atom_put_in_its_element_eV": 2.99, "the_same_with_no_atom_moved_eV": 4.06, "element_as": "ω-Zr (space group P6/mmm, lower in r²SCAN than its usual form)", "change_of_net_moment_muB": 0.0}, "ground_state": {"method": "r²SCAN", "program": "dft", "energy_above_hull_meV_per_atom": 5, "magnetic_order": "none"}, "notes_on_the_results": {"notes": ["Relaxing moves the nearest atoms: 6 N by 0.10 Å outwards on average.", "A learned potential (PET-OMat) gave DFT its first guess, and found no other low minimum by pushing the atoms around this vacancy."]}, "run_times": {"this_property": ["The learned potential PET-OMat, relaxations of a supercell with a vacancy (79 atoms, 1 defect position): 34 s on 16 vCPUs (AMD EPYC).", "r²SCAN relaxation in a fixed cell, 2 runs (16 k-points, 4 steps): 39 s (80 atoms) and 47 s (79 atoms) on 16 vCPUs (AMD EPYC).", "r²SCAN single point, 2 runs (79 atoms): 94 s (16 k-points, spin-polarised) and 3.3 min (144 k-points) on 16 vCPUs (AMD EPYC).", "r²SCAN single point, 4 runs: from 27 s (10 atoms, 128 k-points) to 6.8 min (79 atoms, 16 k-points, spin-polarised) on 4 vCPUs, summing to 13 min.", "Together these used 2.7 vCPU-hours.", "Its runs, timed or not, include those on the perfect crystal, but not any shared ones behind its element's energy."]}}